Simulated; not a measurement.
{"formula": "FePdAgAu", "space_group": "P4mm", "property": "optical response and colour of a metal", "method": {"name": "r²SCAN", "program": "dft", "known_error": "In our tests on 21 metals, its reflectance near 633 nm missed the measured one by 4 percentage points in the median, but by 19 to 28 in copper, TiN and AuAl₂, and in an earlier test by 38 in VN."}, "notes": ["The spectrum is that of independent particles, without local fields or spin–orbit coupling. The free electrons' damping isn't calculated, but taken as 0.1 eV. The transitions between bands are smeared by 0.1 eV, and their lifetimes, which would smooth peaks and dips, are left out.", "A reflectance is a flat surface's at normal incidence, and the colour is that of its mirror reflection in daylight. They and ε are means over polarisations. The film is free-standing and has that mean ε, and the sunlight is AM1.5G. The sphere is far smaller than the wavelength, and a value for a range is a mean over photon energy.", "r²SCAN puts the filled d bands of Ag and Au too high, so any transitions from them begin too low, in a true metal by some tenths of an eV. These are the figures of the magnetic order that is given, and can change much with that order. The plasma energy and colour can be far off if the moments are false.", "The lowest plasmon is taken as the first energy at which ε₁ rises through zero with an ε₂ under 2, or under 5 if that zero is sharp.", "The remaining notes are on the crystal's structure and ground state.", "r²SCAN puts the magnetic metals Cr, Fe and Co too low in energy beside many of their compounds, so one that has been made can seem unstable, most of all where that element is among its competing phases.", "r²SCAN can give a metal moments that are too large, or that the real one lacks, and can choose the wrong order."], "values": {"unscreened_plasma_energy_of_free_electrons_eV": 6.11, "least_unscreened_plasma_energy_over_polarisations_eV": 5.93, "polarisation_of_plasmon_and_onset": "none, as they are those of the mean ε", "lowest_plasmon_eV": null, "interband_onset_eV": null, "reflectance_percent": {"450 nm": 56, "550 nm": 61, "633 nm": 62, "650 nm": 62}, "permittivity_at_633_nm": {"ε1": -7.8, "ε2": 18}, "interband_ε2": {"0.5 eV": 68, "0.75 eV": 50, "1 eV": 32, "1.25 eV": 26, "1.5 eV": 21, "2 eV": 17, "3 eV": 11, "5 eV": 5.0}, "plasmonic_quality_−ε1/ε2_at_633_nm": 0.44, "colour_CIELAB": {"L*": 82, "a*": -1, "b*": 3, "C*": 3}, "sunlight_absorbed_by_an_opaque_piece_percent": 31, "daylight_through_a_10_nm_film_percent": 25, "width_of_hyperbolic_range_eV": 0.0, "absorption_of_a_small_sphere_in_water_um2_per_um3": {"400 to 700 nm": 18, "700 to 1350 nm": 4.3}, "mean_interband_ε2_from_800_to_2500_nm": 37}, "structure": {"cell": {"a": 2.824, "c": 7.806}, "sites": [["Fe", "1a", 0, 0, 0], ["Pd", "1b", 0.5, 0.5, 0.2182], ["Ag", "1a", 0, 0, 0.4812], ["Au", "1b", 0.5, 0.5, 0.759]], "relaxed_in": "r²SCAN", "starting_structure": "a calculated one from the Alexandria database"}, "ground_state": {"method": "r²SCAN", "program": "dft", "energy_above_hull_meV_per_atom": 60, "magnetic_order": "ferromagnetic"}, "notes_on_the_results": {"notes": ["The free electrons' plasma energy is 6.11 eV (6.2 across c and 5.9 along c). The mean ε₁ first rises through zero at 7.99 eV, but with an ε₂ of 2.5 that is too damped to count as a plasmon. With such a loss a zero counts only if its width is under a fifth of its energy, and this one's width is 6.31 eV. The mean ε has no plasmon up to 24 eV.", "The mean ε₂ of the transitions between bands is already over 1 at 0.3 eV, the lowest energy that is looked at, so no onset is given.", "At 633 nm, depending on the polarisation, it reflects 63% across c and 59% along c, a contrast of 4 points.", "The absorption of a small sphere of it in water has no strong, clear peak between 0.5 and 5 eV, but rises to 95 μm² per μm³ by 5 eV. The sphere's plasmon needs ε₁ near −3.5 and a small ε₂.", "From 7.77 eV to 8 eV, the highest that is looked at, ε₁ is negative for one polarisation and positive for another. But to count as hyperbolic it has to be larger in size than ε₂ in both, and no such range is 0.05 eV wide. Within that stretch it comes nearest at 7.93 eV, where ε is −0.13 + 2.6i across c and 0.12 + 2.5i along c."]}, "run_times": {"this_property": ["r²SCAN single point with independent-particle optics (4 atoms, 4,624 k-points, 2,312-point k-mesh for the optics, 70 bands, k·p interpolation between the k-points, spin-polarised): 63 s on 16 vCPUs (AMD EPYC)."]}}